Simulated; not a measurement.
{"formula": "CsSb2", "space_group": "C2/m", "property": "electric field gradients and quadrupole couplings", "method": {"name": "r²SCAN+rVV10", "program": "dft", "known_error": "In our tests on 74 crystals, 83 quadrupole couplings of various elements lay typically 10% from the measured ones, and within 25% four times in five, though small ones can be far off."}, "notes": ["The gradients are for atoms at rest. Vzz is the tensor's principal value of largest size. A coupling is the size of eQVzz/h, for the isotope's tabulated quadrupole moment Q (Stone, IAEA, INDC(NDS)-0833, 2021). A site's number counts its element's sites in the structure's order.", "Spin–orbit coupling is left out, which can move the gradients at and beside Sb. In our tests it moved some heavy elements' by next to nothing, and Bi's in Bi₂Se₃ by over half."], "caution": "The crystal's structure or ground state is in some doubt; see the notes after the results.", "values": {"sites": {"Cs": {"Vzz_1e21_V_per_m2": -10.7, "asymmetry": 0.4, "isotope": "133Cs", "quadrupole_coupling_size_MHz": 0.887, "highest_NQR_line_MHz": 0.187}, "Sb1": {"Vzz_1e21_V_per_m2": -48.7, "asymmetry": 0.12, "Vzz_axis": "at 80° to its shortest bond (to Sb)", "isotope": "121Sb", "quadrupole_coupling_size_MHz": 640, "highest_NQR_line_MHz": 191}, "Sb2": {"Vzz_1e21_V_per_m2": -22.2, "asymmetry": 0.63, "Vzz_axis": "at 62° to its shortest bond (to Sb)", "isotope": "121Sb", "quadrupole_coupling_size_MHz": 292, "highest_NQR_line_MHz": 82.0}}}, "structure": {"cell": {"a": 16.713, "b": 4.261, "c": 7.396, "beta": 115.26}, "sites": [["Cs", "4i", 0.1236, 0, 0.4956], ["Sb", "4i", 0.1893, 0, 0.0612], ["Sb", "4i", 0.4407, 0, 0.0991]], "relaxed_in": "r²SCAN+rVV10", "starting_structure": "a calculated one from the Alexandria database"}, "ground_state": {"method": "r²SCAN+rVV10", "program": "dft", "energy_above_hull_meV_per_atom": 39, "magnetic_order": "none"}, "notes_on_the_results": {"notes": ["By Löwdin's projections, Sb1's p orbital along the axis of Vzz holds 1.44 electrons, and the two across it 0.94 each on average; Sb2's p orbital along the axis of Vzz holds 1.28 electrons, and the two across it 1.02 each on average. These counts move charge from anions to cations, so they compare only between sites with like neighbours, and to about 0.03 electron. In our tests such counts followed large changes of a gradient, but not always those of about 10%.", "The remaining notes are on the crystal's structure and ground state.", "The crystal lies 39 meV per atom above another structure of this formula, one built by analogy with a form of RbSb₂, in space group C2/m too but with its atoms arranged differently.", "In r²SCAN+rVV10, a gap as narrow as this crystal's is often half the real one, or less."]}, "run_times": {"this_property": ["r²SCAN+rVV10 single point with electric field gradients (6 atoms, 160 k-points): 31 s on 4 vCPUs (Intel Xeon).", "r²SCAN+rVV10 single point (6 atoms, 160 k-points): 37 s on 4 vCPUs (Intel Xeon).", "Together these used 4.5 vCPU-minutes."]}}